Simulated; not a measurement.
{"material": "amorphous SiO₂/largely crystalline HfO₂ with an oxide layer of 50% Ta and 50% Tl", "family": "dipole layers between amorphous silica and largely crystalline hafnia", "design": {"dopant": "Tl", "codopant": "Ta", "share": 50}, "added_cations_1e14_per_cm2": {"Ta": 3.63, "Tl": 3.63}, "method": "Learned potentials made this structure. NEP89 quenched the two films, and PET-MAD relaxed them, and then, with every mass set to 25 u, melted the middle of the stack at 5000 K, held it at 3200 K for 4.5 ps, cooled it to 1400 K in 9 ps and then to 100 K, and relaxed it. r²SCAN at 500 eV (PAW, Γ point, dipole correction) then relaxed it for up to 12 steps, towards 0.12 eV/Å. Atoms tagged 0 stayed where the potentials put them, and those tagged 2 moved as one body. The undoped stacks' and crystalline oxides' values were calculated beforehand in the DFT code, with the same PAW files. A threshold shift is the vacuum step of a blank, which is the same stack with a layer of HfO₂, less this stack's.", "check_against_measurements": "This method missed its check: for six elements, differences between mean shifts were 0.32 V off, where 0.25 was allowed and predicting no change gives 0.44. That supports a large change's direction, and not its size. The other quantities are unchecked. No measured shift was compared for Tl.", "limits": "There is no silicon channel, gate metal or fixed charge, and the layer was put at the interface by hand. The potentials have no explicit long-range electrostatics. PET-MAD's energies favour large dipoles more than r²SCAN's do, so it probably exaggerates differences between layers. The slab's free faces can set its gap. The melt's height is fixed by an assumed volume for each oxide, which the added thickness mostly repeats.", "note": "This is one small glass. Its step scatters from glass to glass by 0.6 to 1.2 V, depending on the layer, so only the mean of many is a prediction. A state's shares are as the DFT code divides it among the atoms, and another division would give other shares.", "zero_of_the_shifts": "The blank only adds HfO₂ to HfO₂, which should shift nothing, yet its vacuum step lies 0.26 ± 0.05 V from that of the stack with no layer, for an unknown cause. So the zero of these shifts is unsure by about that much, and those from the blank were mostly more negative than the measured ones.", "threshold_shift_of_all_cells_V": {"mean": -0.627, "standard_error": 0.073, "cells": 128, "mean_from_the_stack_with_no_layer": -0.362}, "r2SCAN": {"vacuum_step_hafnia_less_silica_eV": -2.127, "slab_gap_eV": 2.233, "highest_filled_state_shares": {"Si": 0.04, "O": 0.68, "Hf": 0.0, "Ta": 0.0, "Tl": 0.28}, "lowest_empty_state_shares": {"Si": 0.0, "O": 0.35, "Hf": 0.09, "Ta": 0.56, "Tl": 0.0}, "threshold_shift_V": 0.723, "largest_force_left_eV_per_angstrom": 0.11, "dopants": {"Ta": {"effective_coordination_number": 4.69, "oxygen_bond_angstrom": 1.924, "share_of_its_oxygens_on_Si": 0.21, "share_of_its_oxygens_on_Hf": 0.74}, "Tl": {"effective_coordination_number": 3.54, "oxygen_bond_angstrom": 2.688, "share_of_its_oxygens_on_Si": 0.71, "share_of_its_oxygens_on_Hf": 0.29}}, "Si_O_Si_bridges": 44, "oxygens_on_one_Si": 8, "O_O_bonds": 0}, "structure_from_the_learned_potentials": {"cell_angstrom": [10.5, 10.5, 29.0], "elements": "Si O Si O O Si Si O Si O O O O Si O Si O O O O Si O Si O O Si Si Si O O O O Si O O Si O O O Si O O O Si O Si O O O O O O O Si Si O O O O O O O Si Si Si O Si O O Si O O O Hf O O O Hf Hf O Hf O O O O O O O O O O Hf O O O Hf O O O Hf O O O O O Hf O O O Hf O Hf O Hf Hf O Hf O O O O O Hf Hf O Hf Hf O O O Hf O Hf Hf O O Hf O O O Hf O Hf Hf O Ta O Ta Tl Tl O O Tl O O O O O O O Tl O Ta Ta", "tags": "00001100011011111111101000011110101011010100110101001100111000000000110012211121221212212221111111212211222122122122121112221111221221122122211111111111111111111111", "positions_angstrom": [[4.75, 7.036, 8.47], [2.42, 5.132, 5.724], [0.911, 1.338, 5.989], [9.968, 1.146, 5.22], [7.091, 2.2, 14.519], [7.425, 5.746, 9.125], [4.015, 5.354, 6.102], [6.361, 6.863, 8.68], [9.177, 10.267, 5.653], [0.072, 8.387, 9.948], [5.117, 0.971, 13.238], [8.077, 5.046, 7.823], [0.422, 2.517, 11.827], [3.11, 8.668, 12.445], [6.583, 4.703, 10.08], [0.154, 8.744, 11.552], [2.665, 4.579, 10.34], [9.475, 7.765, 12.193], [4.464, 0.26, 9.061], [2.257, 8.906, 8.912], [1.545, 4.679, 9.232], [4.184, 5.686, 7.711], [3.658, 9.377, 9.62], [8.884, 2.545, 7.935], [4.571, 6.675, 5.314], [6.017, 2.934, 6.077], [1.333, 4.062, 6.318], [6.498, 1.823, 13.035], [3.409, 9.735, 11.209], [7.608, 1.064, 12.11], [9.842, 4.372, 15.246], [9.097, 10.41, 7.293], [10.108, 3.751, 11.18], [2.568, 8.235, 5.333], [6.154, 3.292, 12.318], [8.727, 3.839, 6.962], [0.068, 10.312, 12.114], [7.619, 9.431, 10.605], [7.56, 3.459, 5.872], [9.027, 6.31, 11.63], [10.188, 4.301, 6.325], [6.815, 1.383, 9.697], [1.618, 2.688, 5.483], [0.97, 7.788, 8.686], [1.213, 6.236, 8.847], [7.899, 0.47, 10.559], [4.386, 8.223, 7.41], [10.242, 5.231, 11.901], [6.209, 0.022, 7.329], [9.348, 0.832, 9.751], [0.701, 8.116, 7.151], [10.209, 9.089, 5.133], [0.135, 3.97, 9.684], [0.384, 1.26, 12.862], [6.171, 10.5, 5.699], [0.667, 1.459, 7.589], [8.634, 6.345, 10.041], [1.428, 7.73, 20.25], [4.364, 7.872, 9.797], [5.818, 1.536, 5.238], [7.659, 10.104, 5.123], [1.819, 3.884, 7.839], [4.148, 8.184, 5.787], [5.887, 1.155, 8.439], [1.2, 8.951, 5.847], [4.926, 4.071, 5.685], [9.696, 1.158, 8.179], [5.078, 9.391, 5.198], [8.534, 3.41, 11.22], [7.179, 4.253, 11.518], [1.77, 10.483, 5.859], [5.759, 2.565, 7.648], [4.056, 7.686, 20.183], [4.252, 2.458, 23.453], [0.252, 9.462, 21.864], [6.659, 4.27, 20.196], [7.07, 2.424, 18.562], [5.281, 9.473, 19.742], [6.918, 7.708, 22.35], [1.377, 9.248, 18.225], [4.254, 5.957, 23.451], [3.109, 0.709, 23.874], [1.819, 2.366, 18.338], [5.551, 7.707, 23.822], [9.294, 6.01, 17.942], [0.254, 5.96, 21.864], [5.502, 9.461, 21.866], [6.729, 5.974, 18.3], [0.299, 4.208, 23.819], [8.028, 2.458, 22.061], [8.03, 5.959, 22.059], [2.745, 4.249, 18.363], [6.613, 7.688, 20.245], [4.361, 2.543, 15.074], [4.144, 4.18, 19.972], [5.289, 5.898, 19.779], [6.614, 9.201, 18.246], [1.375, 0.588, 20.103], [8.358, 4.209, 23.872], [10.494, 5.934, 19.812], [5.499, 2.46, 21.865], [3.11, 7.709, 23.874], [4.556, 3.13, 17.773], [9.365, 7.649, 20.072], [0.249, 2.457, 21.861], [9.503, 2.457, 23.449], [3.107, 4.209, 23.877], [1.538, 8.21, 12.221], [5.549, 4.208, 23.822], [9.506, 9.458, 23.452], [9.356, 4.245, 20.013], [9.503, 5.957, 23.449], [0.302, 0.71, 23.821], [7.982, 4.263, 18.435], [1.667, 4.209, 22.348], [2.78, 9.46, 22.062], [2.605, 0.466, 18.246], [5.502, 5.958, 21.865], [6.585, 0.58, 20.191], [3.826, 9.157, 18.204], [1.419, 4.263, 20.071], [8.36, 0.71, 23.876], [4.254, 9.459, 23.451], [6.917, 0.709, 22.351], [9.396, 0.857, 19.523], [10.456, 9.528, 19.707], [7.923, 7.644, 18.653], [4.035, 7.395, 12.563], [2.777, 2.46, 22.063], [2.781, 5.958, 22.062], [5.411, 2.498, 19.744], [5.55, 0.71, 23.823], [1.666, 0.708, 22.347], [8.913, 2.601, 15.504], [9.111, 9.238, 18.131], [8.029, 9.459, 22.068], [1.668, 7.709, 22.348], [4.167, 0.825, 19.482], [8.36, 7.706, 23.876], [0.301, 7.71, 23.82], [6.916, 4.209, 22.348], [1.363, 6.174, 18.302], [7.791, 0.447, 18.166], [0.112, 2.539, 19.543], [8.828, 0.996, 16.619], [2.735, 7.672, 18.788], [3.837, 6.137, 18.24], [5.742, 2.572, 16.34], [3.509, 2.363, 10.846], [2.808, 5.364, 12.828], [7.679, 5.626, 12.313], [7.291, 3.774, 16.448], [6.47, 8.593, 12.554], [9.736, 3.278, 17.748], [1.94, 1.369, 13.464], [0.563, 6.913, 15.622], [1.924, 4.472, 16.532], [6.058, 0.86, 16.814], [2.891, 0.562, 16.2], [9.906, 1.578, 14.084], [0.09, 9.332, 15.567], [3.261, 9.577, 13.821], [0.281, 5.397, 16.49], [3.462, 0.87, 14.425]]}, "structure_after_r2SCAN": {"cell_angstrom": [10.5, 10.5, 29.0], "elements": "Si O Si O O Si Si O Si O O O O Si O Si O O O O Si O Si O O Si Si Si O O O O Si O O Si O O O Si O O O Si O Si O O O O O O O Si Si O O O O O O O Si Si Si O Si O O Si O O O Hf O O O Hf Hf O Hf O O O O O O O O O O Hf O O O Hf O O O Hf O O O O O Hf O O O Hf O Hf O Hf Hf O Hf O O O O O Hf Hf O Hf Hf O O O Hf O Hf Hf O O Hf O O O Hf O Hf Hf O Ta O Ta Tl Tl O O Tl O O O O O O O Tl O Ta Ta", "tags": "00001100011011111111101000011110101011010100110101001100111000000000110012211121221212212221111111212211222122122122121112221111221221122122211111111111111111111111", "positions_angstrom": [[4.75, 7.036, 8.47], [2.42, 5.132, 5.724], [0.911, 1.338, 5.989], [9.968, 1.146, 5.22], [7.182, 1.881, 14.395], [7.41, 5.724, 9.125], [4.015, 5.354, 6.102], [6.361, 6.863, 8.68], [9.177, 10.267, 5.653], [0.026, 8.333, 9.91], [5.215, 0.725, 13.05], [8.077, 5.046, 7.823], [0.469, 2.444, 11.727], [3.126, 8.491, 12.342], [6.584, 4.652, 10.08], [0.17, 8.633, 11.501], [2.645, 4.566, 10.346], [9.486, 7.686, 12.19], [4.462, 0.255, 9.063], [2.233, 8.924, 8.922], [1.547, 4.684, 9.22], [4.184, 5.686, 7.711], [3.652, 9.374, 9.603], [8.884, 2.545, 7.935], [4.571, 6.675, 5.314], [6.017, 2.934, 6.077], [1.333, 4.062, 6.318], [6.578, 1.616, 12.9], [3.405, 9.662, 11.204], [7.735, 0.91, 12.022], [9.83, 4.141, 14.993], [9.097, 10.41, 7.293], [10.14, 3.697, 11.136], [2.568, 8.235, 5.333], [6.229, 3.124, 12.272], [8.727, 3.839, 6.962], [0.147, 10.207, 12.004], [7.593, 9.337, 10.432], [7.56, 3.459, 5.872], [9.03, 6.219, 11.644], [10.188, 4.301, 6.325], [6.844, 1.35, 9.679], [1.618, 2.688, 5.483], [0.97, 7.788, 8.686], [1.253, 6.243, 8.84], [7.93, 0.359, 10.456], [4.386, 8.223, 7.41], [10.258, 5.156, 11.9], [6.209, 0.022, 7.329], [9.382, 0.786, 9.734], [0.701, 8.116, 7.151], [10.209, 9.089, 5.133], [0.129, 3.982, 9.646], [0.518, 1.149, 12.701], [6.171, 10.5, 5.699], [0.667, 1.459, 7.589], [8.616, 6.292, 10.068], [1.455, 7.328, 19.937], [4.343, 7.863, 9.785], [5.818, 1.536, 5.238], [7.659, 10.104, 5.123], [1.819, 3.884, 7.839], [4.148, 8.184, 5.787], [5.887, 1.155, 8.439], [1.2, 8.951, 5.847], [4.926, 4.071, 5.685], [9.696, 1.158, 8.179], [5.078, 9.391, 5.198], [8.574, 3.33, 11.182], [7.214, 4.151, 11.49], [1.77, 10.483, 5.859], [5.759, 2.565, 7.648], [4.073, 7.283, 19.877], [4.258, 2.044, 23.136], [0.258, 9.047, 21.548], [6.673, 3.852, 19.888], [7.05, 2.029, 18.211], [5.305, 9.072, 19.422], [6.924, 7.294, 22.034], [1.396, 8.863, 17.919], [4.261, 5.542, 23.135], [3.115, 0.294, 23.558], [1.825, 1.966, 18.063], [5.557, 7.292, 23.506], [9.332, 5.608, 17.634], [0.26, 5.546, 21.548], [5.509, 9.046, 21.55], [6.752, 5.572, 18.023], [0.306, 3.794, 23.503], [8.034, 2.044, 21.745], [8.037, 5.544, 21.743], [2.778, 3.816, 18.043], [6.63, 7.291, 19.936], [4.476, 2.306, 14.876], [4.153, 3.783, 19.703], [5.291, 5.49, 19.47], [6.625, 8.779, 17.93], [1.376, 0.189, 19.812], [8.365, 3.794, 23.556], [10.525, 5.528, 19.502], [5.506, 2.045, 21.549], [3.117, 7.295, 23.557], [4.578, 2.74, 17.523], [9.384, 7.239, 19.767], [0.255, 2.043, 21.545], [9.51, 2.043, 23.132], [3.114, 3.794, 23.561], [1.548, 8.048, 12.134], [5.556, 3.793, 23.505], [9.513, 9.043, 23.136], [9.389, 3.837, 19.712], [9.51, 5.543, 23.133], [0.308, 0.295, 23.505], [7.997, 3.882, 18.168], [1.673, 3.794, 22.032], [2.787, 9.045, 21.746], [2.627, 0.072, 17.959], [5.509, 5.543, 21.548], [6.604, 0.171, 19.867], [3.846, 8.769, 17.905], [1.441, 3.875, 19.758], [8.367, 0.296, 23.56], [4.26, 9.044, 23.135], [6.923, 0.294, 22.034], [9.411, 0.455, 19.207], [10.468, 9.126, 19.388], [7.944, 7.243, 18.351], [4.039, 7.216, 12.44], [2.784, 2.045, 21.747], [2.788, 5.543, 21.746], [5.408, 2.096, 19.436], [5.557, 0.296, 23.507], [1.673, 0.293, 22.031], [9.025, 2.31, 15.373], [9.128, 8.832, 17.83], [8.035, 9.044, 21.752], [1.675, 7.294, 22.032], [4.18, 0.424, 19.198], [8.366, 7.291, 23.56], [0.308, 7.295, 23.504], [6.923, 3.794, 22.032], [1.378, 5.808, 17.995], [7.798, 0.029, 17.834], [0.13, 2.124, 19.248], [8.843, 0.576, 16.317], [2.761, 7.276, 18.478], [3.851, 5.729, 17.944], [5.865, 2.207, 16.117], [3.685, 2.454, 10.736], [2.804, 5.252, 12.859], [7.693, 5.506, 12.327], [7.358, 3.483, 16.219], [6.5, 8.473, 12.407], [9.735, 2.833, 17.442], [2.108, 1.223, 13.196], [0.72, 6.642, 15.327], [1.935, 4.095, 16.246], [6.061, 0.445, 16.512], [2.938, 0.353, 15.98], [10.128, 1.387, 14.0], [0.089, 9.077, 15.219], [3.276, 9.336, 13.761], [0.35, 5.137, 16.179], [3.559, 0.644, 14.213]]}, "run_times": ["melt and quench of 2 cells with the learned potential PET-MAD, 64 runs (164 atoms): 2,117 to 5,622 s each on 4 vCPUs (AMD EPYC, Intel Xeon).", "r²SCAN relaxation, 128 runs (164 atoms): 115 to 777 s each on 16 vCPUs (AMD EPYC, Intel Xeon).", "HSE06 single point, 4 runs (164 atoms): 643 to 810 s each on 16 vCPUs (AMD EPYC)."]}